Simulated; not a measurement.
{"material": "amorphous SiO₂/largely crystalline HfO₂ with an oxide layer of Th", "family": "dipole layers between amorphous silica and largely crystalline hafnia", "design": {"dopant": "Th", "codopant": null, "share": 50}, "added_cations_1e14_per_cm2": {"Th": 7.26}, "method": "Learned potentials made this structure. NEP89 quenched the two films, and PET-MAD relaxed them, and then, with every mass set to 25 u, melted the middle of the stack at 5000 K, held it at 3200 K for 4.5 ps, cooled it to 1400 K in 9 ps and then to 100 K, and relaxed it. r²SCAN at 500 eV (PAW, Γ point, dipole correction) then relaxed it for up to 12 steps, towards 0.12 eV/Å. Atoms tagged 0 stayed where the potentials put them, and those tagged 2 moved as one body. The undoped stacks' and crystalline oxides' values were calculated beforehand in the DFT code, with the same PAW files. A threshold shift is the vacuum step of a blank, which is the same stack with a layer of HfO₂, less this stack's.", "check_against_measurements": "This method missed its check: for six elements, differences between mean shifts were 0.32 V off, where 0.25 was allowed and predicting no change gives 0.44. That supports a large change's direction, and not its size. The other quantities are unchecked. No measured shift was compared for Th.", "limits": "There is no silicon channel, gate metal or fixed charge, and the layer was put at the interface by hand. The potentials have no explicit long-range electrostatics. PET-MAD's energies favour large dipoles more than r²SCAN's do, so it probably exaggerates differences between layers. The slab's free faces can set its gap. The melt's height is fixed by an assumed volume for each oxide, which the added thickness mostly repeats.", "note": "This is one small glass. Its step scatters from glass to glass by 0.6 to 1.2 V, depending on the layer, so only the mean of many is a prediction. A state's shares are as the DFT code divides it among the atoms, and another division would give other shares.", "zero_of_the_shifts": "The blank only adds HfO₂ to HfO₂, which should shift nothing, yet its vacuum step lies 0.26 ± 0.05 V from that of the stack with no layer, for an unknown cause. So the zero of these shifts is unsure by about that much, and those from the blank were mostly more negative than the measured ones.", "threshold_shift_of_all_cells_V": {"mean": -0.469, "standard_error": 0.066, "cells": 127, "mean_from_the_stack_with_no_layer": -0.197}, "r2SCAN": {"vacuum_step_hafnia_less_silica_eV": -2.766, "slab_gap_eV": 3.397, "highest_filled_state_shares": {"O": 0.94, "Si": 0.03, "Hf": 0.0, "Th": 0.02}, "lowest_empty_state_shares": {"O": 0.41, "Si": 0.0, "Hf": 0.55, "Th": 0.04}, "threshold_shift_V": 1.144, "largest_force_left_eV_per_angstrom": 0.08, "dopants": {"Th": {"effective_coordination_number": 5.58, "oxygen_bond_angstrom": 2.332, "share_of_its_oxygens_on_Si": 0.55, "share_of_its_oxygens_on_Hf": 0.5}}, "Si_O_Si_bridges": 36, "oxygens_on_one_Si": 24, "O_O_bonds": 0}, "structure_from_the_learned_potentials": {"cell_angstrom": [10.5, 10.5, 30.0], "elements": "O Si O Si O O O Si Si Si Si O O O O O O O Si O O O O O O O O Si Si O O O Si Si Si Si O O O O O Si O Si Si O O Si O O O Si Si Si O O Si O O O O O O O O O O Si Si O O Si O O O O Hf O Hf O Hf O O O O O O O Hf O O O O Hf O Hf Hf Hf Hf Hf O O O O O O O O Hf Hf O O O O O O O O Hf Hf O O Hf O Hf O O Hf O Hf O Hf O O Hf O Hf O Hf Hf O Hf O O Th O Th Th O O Th O O O O Th O O Th O O O Th O O O Th O", "tags": "111000110111011110001100110111010010110011110001111000000001000001000001122112111111121221121221221122221211112111222112122222222112112122121122111111111111111111111111", "positions_angstrom": [[7.471, 7.919, 11.681], [6.767, 2.334, 11.98], [8.696, 0.73, 10.167], [8.991, 2.382, 6.579], [5.299, 9.043, 7.478], [9.316, 6.219, 5.493], [10.46, 8.774, 15.771], [9.731, 2.647, 12.726], [4.609, 7.704, 8.061], [4.03, 6.825, 10.746], [2.923, 3.271, 16.091], [1.824, 9.994, 10.273], [9.418, 9.768, 7.84], [9.867, 6.72, 14.347], [7.173, 5.661, 10.239], [2.686, 7.542, 11.304], [3.906, 5.395, 9.976], [3.86, 3.095, 8.366], [1.38, 1.75, 6.938], [6.755, 5.609, 5.485], [0.935, 5.393, 11.874], [4.682, 7.818, 9.655], [10.026, 8.776, 5.492], [5.055, 3.831, 6.226], [7.199, 5.592, 12.966], [9.972, 1.028, 12.947], [8.08, 2.36, 7.932], [6.842, 6.449, 11.648], [0.431, 4.525, 10.588], [3.204, 6.071, 14.489], [10.437, 7.407, 7.69], [8.14, 2.898, 12.629], [5.292, 5.45, 6.159], [2.692, 6.386, 6.51], [2.597, 0.803, 9.663], [8.342, 5.941, 9.118], [5.159, 6.5, 11.878], [9.733, 5.33, 9.805], [0.071, 2.704, 6.851], [8.96, 0.892, 5.874], [1.717, 4.136, 9.687], [9.16, 7.993, 15.02], [10.372, 3.158, 11.323], [2.181, 9.105, 11.6], [9.948, 10.167, 6.342], [8.339, 5.241, 7.678], [8.464, 3.611, 5.66], [7.604, 1.476, 9.249], [3.962, 7.603, 16.764], [0.822, 9.125, 12.571], [6.79, 2.392, 10.343], [4.161, 2.634, 6.844], [5.199, 0.071, 7.993], [8.218, 5.172, 6.059], [0.951, 0.298, 6.339], [2.693, 2.35, 6.172], [10.4, 7.28, 6.059], [2.547, 5.174, 7.603], [3.906, 0.121, 8.971], [10.144, 8.612, 10.16], [8.208, 7.57, 8.959], [5.4, 6.366, 7.526], [3.919, 6.022, 5.475], [6.625, 0.3, 8.7], [1.715, 1.569, 8.501], [3.002, 1.751, 10.906], [4.995, 1.237, 6.867], [9.597, 8.398, 8.69], [3.162, 4.442, 8.93], [3.12, 7.67, 7.404], [1.366, 6.71, 5.658], [3.723, 7.464, 15.142], [10.329, 3.407, 14.067], [1.903, 9.765, 24.52], [1.904, 6.267, 24.525], [8.145, 9.98, 17.38], [1.121, 4.507, 20.34], [1.901, 2.764, 24.521], [6.072, 7.444, 16.673], [0.623, 6.439, 20.823], [9.457, 1.152, 20.4], [2.209, 1.954, 16.813], [5.248, 2.673, 20.872], [10.397, 4.338, 18.846], [5.486, 9.931, 20.754], [4.308, 4.517, 22.511], [3.057, 7.066, 19.58], [9.557, 4.523, 22.51], [3.054, 8.016, 24.096], [4.44, 0.33, 18.508], [6.121, 5.44, 16.271], [9.561, 8.015, 22.512], [10.251, 1.169, 18.547], [3.05, 1.015, 24.093], [6.828, 1.018, 22.708], [8.315, 4.468, 19.357], [0.468, 9.765, 22.991], [5.718, 6.267, 22.995], [1.513, 8.328, 19.7], [8.977, 8.15, 20.457], [9.554, 1.022, 22.508], [1.583, 4.517, 22.706], [9.594, 9.769, 24.459], [9.592, 2.769, 24.461], [5.428, 6.306, 20.925], [9.596, 6.267, 24.467], [5.314, 7.435, 14.697], [2.927, 3.905, 19.818], [10.098, 9.87, 17.487], [4.753, 4.496, 20.32], [6.832, 4.518, 22.705], [2.922, 9.465, 20.581], [2.736, 8.696, 14.855], [6.259, 4.437, 18.994], [4.304, 1.016, 22.511], [7.155, 6.266, 24.524], [4.345, 9.768, 24.469], [6.576, 1.518, 17.483], [0.456, 10.27, 14.251], [8.299, 1.017, 24.093], [8.289, 6.349, 20.084], [4.345, 6.264, 24.464], [8.304, 8.016, 24.095], [1.588, 8.016, 22.705], [3.05, 4.514, 24.095], [7.152, 2.769, 24.522], [6.835, 8.015, 22.707], [5.714, 2.768, 22.995], [7.154, 9.765, 24.522], [6.484, 10.199, 18.558], [1.668, 9.518, 18.046], [5.716, 9.766, 22.996], [0.18, 9.635, 20.869], [10.065, 8.207, 18.801], [0.465, 2.767, 22.992], [10.04, 0.843, 15.876], [8.302, 4.517, 24.094], [1.579, 1.016, 22.704], [6.257, 3.499, 17.067], [0.467, 6.268, 22.995], [0.54, 2.644, 20.914], [4.606, 8.067, 20.318], [4.31, 8.022, 22.514], [4.342, 2.766, 24.463], [1.05, 5.38, 13.992], [8.136, 10.006, 20.045], [5.468, 4.916, 14.078], [8.866, 9.608, 11.621], [5.796, 9.576, 16.582], [3.356, 3.321, 14.496], [6.94, 0.627, 15.278], [6.526, 0.86, 12.693], [8.77, 9.281, 14.044], [8.345, 3.828, 17.429], [4.238, 3.574, 16.969], [3.602, 1.054, 20.34], [7.953, 7.624, 15.994], [5.977, 8.152, 18.738], [3.839, 1.386, 12.944], [6.585, 2.917, 15.168], [2.098, 0.714, 14.477], [3.42, 9.828, 12.325], [10.41, 2.861, 16.837], [5.469, 3.202, 12.474], [8.299, 2.705, 20.26], [4.788, 0.758, 14.98], [3.376, 10.235, 16.445], [1.586, 4.29, 16.159]]}, "structure_after_r2SCAN": {"cell_angstrom": [10.5, 10.5, 30.0], "elements": "O Si O Si O O O Si Si Si Si O O O O O O O Si O O O O O O O O Si Si O O O Si Si Si Si O O O O O Si O Si Si O O Si O O O Si Si Si O O Si O O O O O O O O O O Si Si O O Si O O O O Hf O Hf O Hf O O O O O O O Hf O O O O Hf O Hf Hf Hf Hf Hf O O O O O O O O Hf Hf O O O O O O O O Hf Hf O O Hf O Hf O O Hf O Hf O Hf O O Hf O Hf O Hf Hf O Hf O O Th O Th Th O O Th O O O O Th O O Th O O O Th O O O Th O", "tags": "111000110111011110001100110111010010110011110001111000000001000001000001122112111111121221121221221122221211112111222112122222222112112122121122111111111111111111111111", "positions_angstrom": [[7.447, 8.03, 11.625], [6.924, 2.399, 11.948], [8.754, 0.745, 10.126], [8.991, 2.382, 6.579], [5.299, 9.043, 7.478], [9.316, 6.219, 5.493], [10.63, 8.905, 15.721], [9.859, 2.729, 12.722], [4.609, 7.704, 8.061], [4.057, 6.826, 10.74], [3.108, 3.459, 15.958], [1.842, 9.992, 10.248], [9.418, 9.768, 7.84], [9.991, 6.874, 14.281], [7.168, 5.688, 10.234], [2.735, 7.558, 11.334], [3.905, 5.391, 9.992], [3.86, 3.095, 8.366], [1.38, 1.75, 6.938], [6.755, 5.609, 5.485], [0.992, 5.464, 11.8], [4.692, 7.821, 9.653], [10.026, 8.776, 5.492], [5.055, 3.831, 6.226], [7.293, 5.706, 12.927], [10.082, 1.118, 12.949], [8.08, 2.36, 7.932], [6.881, 6.538, 11.609], [0.459, 4.562, 10.553], [3.344, 6.256, 14.41], [10.437, 7.407, 7.69], [8.271, 3.006, 12.612], [5.292, 5.45, 6.159], [2.692, 6.386, 6.51], [2.598, 0.81, 9.64], [8.342, 5.941, 9.118], [5.2, 6.522, 11.865], [9.728, 5.334, 9.808], [0.071, 2.704, 6.851], [8.96, 0.892, 5.874], [1.72, 4.137, 9.655], [9.312, 8.132, 15.006], [10.481, 3.185, 11.309], [2.28, 9.142, 11.567], [9.948, 10.167, 6.342], [8.339, 5.241, 7.678], [8.464, 3.611, 5.66], [7.631, 1.464, 9.227], [4.108, 7.825, 16.663], [0.933, 9.178, 12.55], [6.864, 2.421, 10.324], [4.161, 2.634, 6.844], [5.199, 0.071, 7.993], [8.218, 5.172, 6.059], [0.951, 0.298, 6.339], [2.693, 2.35, 6.172], [10.4, 7.28, 6.059], [2.547, 5.174, 7.603], [3.906, 0.121, 8.971], [10.158, 8.602, 10.157], [8.208, 7.57, 8.959], [5.4, 6.366, 7.526], [3.919, 6.022, 5.475], [6.625, 0.3, 8.7], [1.715, 1.569, 8.501], [2.976, 1.799, 10.861], [4.995, 1.237, 6.867], [9.597, 8.398, 8.69], [3.162, 4.442, 8.93], [3.12, 7.67, 7.404], [1.366, 6.71, 5.658], [3.852, 7.665, 15.04], [10.468, 3.528, 14.04], [2.224, 10.011, 24.374], [2.225, 6.514, 24.378], [8.381, 10.117, 17.309], [1.388, 4.74, 20.163], [2.222, 3.011, 24.375], [6.225, 7.625, 16.545], [0.92, 6.666, 20.7], [9.708, 1.395, 20.262], [2.42, 2.14, 16.673], [5.515, 2.934, 20.732], [10.645, 4.564, 18.699], [5.782, 10.163, 20.617], [4.629, 4.764, 22.365], [3.336, 7.272, 19.459], [9.879, 4.769, 22.364], [3.375, 8.262, 23.95], [4.675, 0.588, 18.388], [6.295, 5.629, 16.171], [9.882, 8.261, 22.365], [10.48, 1.392, 18.42], [3.371, 1.262, 23.947], [7.15, 1.264, 22.561], [8.577, 4.721, 19.194], [0.789, 10.012, 22.845], [6.04, 6.513, 22.849], [1.807, 8.566, 19.55], [9.268, 8.377, 20.329], [9.876, 1.268, 22.362], [1.904, 4.764, 22.56], [9.915, 10.016, 24.313], [9.913, 3.016, 24.314], [5.722, 6.55, 20.795], [9.917, 6.513, 24.32], [5.446, 7.657, 14.604], [3.203, 4.145, 19.676], [10.316, 10.067, 17.389], [5.02, 4.76, 20.177], [7.154, 4.765, 22.559], [3.211, 9.7, 20.445], [2.83, 8.879, 14.782], [6.518, 4.658, 18.866], [4.625, 1.263, 22.364], [7.476, 6.513, 24.378], [4.666, 10.014, 24.322], [6.863, 1.724, 17.41], [0.655, 10.366, 14.18], [8.621, 1.264, 23.946], [8.571, 6.581, 19.965], [4.666, 6.511, 24.318], [8.625, 8.262, 23.949], [1.909, 8.263, 22.559], [3.372, 4.761, 23.949], [7.473, 3.015, 24.376], [7.156, 8.262, 22.56], [6.036, 3.014, 22.848], [7.475, 10.012, 24.375], [6.728, 10.409, 18.434], [1.921, 9.766, 17.922], [6.037, 10.012, 22.85], [0.486, 9.877, 20.734], [10.358, 8.397, 18.697], [0.786, 3.014, 22.846], [10.241, 0.988, 15.791], [8.623, 4.764, 23.948], [1.9, 1.263, 22.558], [6.499, 3.682, 16.954], [0.788, 6.514, 22.849], [0.86, 2.87, 20.77], [4.873, 8.3, 20.185], [4.631, 8.269, 22.368], [4.663, 3.013, 24.317], [1.197, 5.562, 13.898], [8.424, 10.24, 19.943], [5.566, 5.019, 14.021], [8.931, 9.657, 11.613], [6.017, 9.795, 16.473], [3.481, 3.489, 14.354], [7.148, 0.789, 15.114], [6.785, 0.905, 12.645], [8.862, 9.411, 14.055], [8.572, 4.062, 17.278], [4.459, 3.77, 16.784], [3.866, 1.314, 20.215], [8.151, 7.743, 16.021], [6.177, 8.36, 18.6], [3.925, 1.482, 12.826], [6.802, 3.086, 15.083], [2.252, 0.885, 14.348], [3.54, 9.89, 12.229], [10.597, 3.037, 16.677], [5.614, 3.236, 12.458], [8.6, 2.981, 20.151], [4.968, 0.927, 14.832], [3.605, 10.435, 16.344], [1.783, 4.484, 16.06]]}, "run_times": ["melt and quench of 2 cells with the learned potential PET-MAD, 64 runs (168 atoms): 2,776 to 5,001 s each on 4 vCPUs (AMD EPYC, Intel Xeon).", "r²SCAN relaxation, 127 runs (168 atoms): 162 to 802 s each on 16 vCPUs (AMD EPYC, Intel Xeon).", "HSE06 single point, 4 runs (168 atoms): 509 to 933 s each on 16 vCPUs (AMD EPYC, Intel Xeon)."]}